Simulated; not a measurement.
{"formula": "LiNbO2", "space_group": "P6_3/mmc", "property": "point defect", "of": {"defect": "Nb vacancy"}, "method": {"name": "r²SCAN supercell at one k-point, searched from several starting structures in PBEsol, corrected for its size, and set against HSE06's band edges", "program": "VASP 6.6.1, with our DFT code for the band edges and the permittivity, and pydefect 0.10.1 for the correction", "known_error": "This sort of defect wasn't checked systematically, but donors' levels deeper than 0.1 eV were 0.4 eV from measured ones on average, and anion vacancies' 0.6 eV; formation energies were 0.5 eV off for Schottky and Frenkel pairs, nearly all in halides, and a like calculation of neutral oxygen vacancies was 0.8 eV off."}, "notes": ["Charges from +3 to −3 were calculated, in a supercell of 96 atoms whose images lie 10.1 Å apart. There, at one mean-value k-point, away from Γ, VASP relaxed 21 defect structures with PBEsol, and then, with r²SCAN, the best at each charge that the defect held. A relaxation stops, often at its first step in the second functional, once it is predicted to gain under 4 meV more in the first or 8 meV in the second, and that gain is counted. One that runs out of steps may have up to 50 meV left. The size correction (after Kumagai and Oba) uses a static permittivity of 8.8 to 17.8 by axis.", "Each charge's spin was chosen in PBEsol, at a k-point that splits degenerate levels, so a higher one may be the true one.", "The remaining notes are on the crystal's structure and ground state.", "The gap in r²SCAN is typically 20 to 30% too narrow, by our tests."], "caution": "Some of these results are doubtful; see the notes after them.", "values": {"stable_charges": null, "transition_levels": null, "formation_energy_with_fermi_level_at_valence_band_top_eV": null, "formation_energy_with_fermi_level_in_mid_gap_eV": null}, "structure": {"cell": {"a": 2.903, "c": 10.436}, "sites": [["Li", "2a", 0, 0, 0], ["Nb", "2c", "1/3", "2/3", 0.25], ["O", "4f", "1/3", "2/3", 0.6232]], "relaxed_in": "r²SCAN", "starting_structure": "a measured one from the Crystallography Open Database"}, "ground_state": {"method": "r²SCAN", "program": "our DFT code", "energy_above_hull_meV_per_atom": 0, "magnetic_order": "none"}, "notes_on_the_results": {"notes": ["The band edges are HSE06's, by our DFT code, 2.4 eV apart. Aligned by the mean electrostatic potential, HSE06's valence-band top lies 0.32 eV below r²SCAN's, and its conduction-band bottom 0.29 eV above r²SCAN's, whose gap is 1.79 eV with the supercell's settings. Unless it is said below, a deep level stays put while those edges move, so its depth changes by that edge's shift.", "The defect's levels aren't settled, since at a charge of −1 a run didn't finish or didn't settle.", "The study goes on without counting those runs of the defect, so none of the numbers below is settled. As the Fermi level rises through the gap, the defect's charge goes from +1 to 0, then −1, then −2, then −3. (+1/0) lies 0.09 eV above the valence-band top and 2.32 eV below the conduction-band bottom. (0/−1) lies 0.46 eV above the valence-band top and 1.94 eV below the conduction-band bottom. (−1/−2) lies 1.00 eV above the valence-band top and 1.41 eV below the conduction-band bottom. (−2/−3) lies 1.80 eV above the valence-band top and 0.60 eV below the conduction-band bottom. A missing state could only deepen the donor level.", "At a charge of +1, its 6 nearest O (at first 2.14 Å away) move about 0.1 Å outwards. At a charge of 0, with one unpaired electron and 71% of the atoms' spin on two Nb, its 6 nearest O (at first 2.14 Å away) move about 0.1 Å outwards. At a charge of −1, with two unpaired electrons and 87% of the atoms' spin on six Nb, its 6 nearest O (at first 2.14 Å away) move about 0.1 Å outwards. At a charge of −2, with one unpaired electron and 88% of the atoms' spin on six Nb, its 6 nearest O (at first 2.14 Å away) move about 0.1 Å outwards. At a charge of −3, its 6 nearest O (at first 2.14 Å away) move about 0.1 Å outwards.", "Formation energy, not settled: 1.24 eV with the Fermi level in mid-gap (2.10 eV at the valence-band top and −1.76 eV at the conduction-band bottom), under the conditions of growth that favour the defect most, with a chemical potential, counted from the element at 0 K, of −1.58 eV for Nb, in equilibrium with solid Li₃NbO₄ from the Materials Project and solid LiNbO₃ from the Materials Project. Under the conditions that favour it least, it costs 1.58 eV more. Where the energy is below zero, the defect would form until it had moved the Fermi level.", "At a charge of −1 the defect can capture an electron from the conduction-band bottom, which frees 1.41 eV. Its luminescence isn't settled, since its levels aren't, so these numbers are only for information. The atoms then move, by 0.8 amu^½ Å in mass-weighted distance, and give 0.32 eV to phonons, so the emission peaks at 1.09 eV. Of that relaxation, 0.14 eV is the correction for the cell's size, mostly for the ions' polarisation beyond it. The motion and its forces are only those within the cell. By the forces that set off that motion, the phonons' mean energy is 75 meV, and so the Huang–Rhys factor is 4.2. That makes the band 0.36 eV wide at half its height in the cold, and 0.38 eV at 300 K. The two states' parabolas cross 0.93 eV up, which is the classical barrier to capture without light. Any error in HSE06's gap passes into these energies.", "At a charge of −1 at least one starting structure didn't settle, or rearranged the whole cell, and is left out. Not every starting structure settled in the search for a distortion that traps a hole at a charge of −3, so a lower state at a charge of −2 may have been missed. (+1/0) lies inside r²SCAN's own valence band, and is in the gap only if it really stays put while that edge moves to HSE06's.", "These further numbers aren't settled. At a charge of −2 the search for a trapped hole found one that is bound by 1.69 eV, but its level reached the gap's other edge, where this method can't follow it. The distortion that traps the hole costs 0.25 eV, so that its light would peak at 0.47 eV."]}, "run_times": {"this_property": ["Our DFT code, r²SCAN single point (8 atoms, 192 k-points): 3 s on 4 vCPUs (Intel Xeon).", "Our DFT code, HSE06 single point with band energies (8 atoms, 192 k-points, bands at 2 k-points): 14 s on 16 vCPUs (AMD EPYC).", "Our DFT code, r²SCAN single point with band energies (8 atoms, 300 k-points, bands at 4 k-points): 3 s on 4 vCPUs (Intel Xeon).", "Our DFT code, r²SCAN DFPT Γ-point phonons, permittivity and Born charges with their ground state (8 atoms, 243 k-points, 400-point k-mesh for the field's response in a reduced basis): 27 s on 16 vCPUs (AMD EPYC).", "pydefect, finite-size charge corrections, 54 runs: 2 to 6 s each on 4 vCPUs, summing to 2.5 min.", "Its runs, timed or not, include those on the perfect crystal, and any on an element, but not those behind its hull of competing phases."]}}